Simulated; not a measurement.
{"formula": "Cu2SnS3", "space_group": "Cc", "property": "the optical frequencies, with the atoms that move in each", "method": {"name": "lattice dynamics at Γ, starting from the crystal as relaxed in LAK", "program": "VASP 6.6.1", "run_in": "LAK", "as_run": ["VASP calculated the vibrations at Γ from displacements in LAK, for the relaxed crystal."], "in_general": "The harmonic frequencies at the zone centre of the primitive cell are calculated in the ground state's own method and magnetic order, for a metal or an insulator. They leave out the longitudinal shift, anharmonicity and the rest of the zone, so they can't show that a crystal is stable. Against 15 or more crystals' measurements, r²SCAN's and HSE06's highest frequency was typically 2 or 3% off, more if soft. Our DFT code gives the force constants, or VASP the forces on displaced atoms, from which our own scripts take them. The scripts impose the crystal's symmetry and the acoustic sum rule, and find the modes."}, "notes": ["VASP calculated the vibrations at Γ from displacements in LAK, for the relaxed crystal."], "structure": {"cell": {"a": 6.768, "b": 11.722, "c": 6.791, "beta": 109.67}, "sites": [["Cu", "4a", 0, 0.0831, 0], ["Cu", "4a", 0.0081, 0.2448, 0.4991], ["Sn", "4a", 0.0185, 0.4078, 0.014], ["S", "4a", 0.3732, 0.0888, 0.1184], ["S", "4a", 0.3761, 0.2578, 0.6326], ["S", "4a", 0.3994, 0.4165, 0.1327]], "relaxed_in": "LAK", "starting_structure": "a measured one from the Crystallography Open Database"}, "values": {"lowest_optical_vibration_at_Γ_in_cm⁻¹": 60, "highest_vibration_at_Γ_without_the_longitudinal_shift_in_cm⁻¹": 348}, "notes_on_the_results": {"notes": ["Optical vibrations at Γ in cm⁻¹, each with the element that has the largest share of its kinetic energy: 60 (59% Cu), 61 (63% Cu), 69 (79% Cu), 75 (67% Cu), 78 (59% Cu), 79 (75% Cu), 86 (69% Cu), 87 (75% Cu), 95 (59% Cu), 96 (62% Cu), 116 (55% Cu), 123 (59% Cu), 134 (79% Cu), 134 (81% Cu), 138 (50% Cu), 198 (86% S), 200 (83% S), 207 (75% S), 228 (84% S), 228 (80% S), 244 (84% S), 256 (85% S), 257 (96% S), 259 (96% S), 267 (93% S), 269 (91% S), 283 (89% S), 284 (92% S), 285 (93% S), 325 (87% S), 326 (88% S), 345 (80% S), 348 (80% S). In a polar crystal these are the transverse frequencies.", "Each element's frequency in cm⁻¹, if one of its atoms moved in every primitive cell, all in step, with the other atoms held, as a root mean square over sites and directions: Cu 111, Sn 162 and S 254. The root mean square of all the frequencies at Γ, with the three acoustic ones as zero, is 202 cm⁻¹."]}, "run_times": {"this_calculation": ["VASP, LAK forces in one displaced cell for Γ phonons, 36 runs (12 atoms, 360 k-points): 12 to 33 min each on 16 vCPUs, summing to 11 h."]}}